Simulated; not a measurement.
{"formula": "CuSc6Se3S2", "space_group": "C2/m", "property": "optical response and colour of a metal", "method": {"name": "r²SCAN", "program": "dft", "known_error": "In our tests on 21 metals, its reflectance near 633 nm missed the measured one by 4 percentage points in the median, but by 19 to 28 in copper, TiN and AuAl₂, and in an earlier test by 38 in VN."}, "notes": ["The spectrum is that of independent particles, without local fields or spin–orbit coupling. The free electrons' damping isn't calculated, but taken as 0.1 eV. The transitions between bands are smeared by 0.1 eV, and their lifetimes, which would smooth peaks and dips, are left out.", "A reflectance is a flat surface's at normal incidence, and the colour is that of its mirror reflection in daylight. They and ε are means over polarisations. The film is free-standing and has that mean ε, and the sunlight is AM1.5G. The sphere is far smaller than the wavelength, and a value for a range is a mean over photon energy.", "The lowest plasmon is taken as the first energy at which ε₁ rises through zero with an ε₂ under 2, or under 5 if that zero is sharp. The strongest peak of energy loss can lie far higher. Over 8 eV ε₁ often grazes zero, so the plasmon can be many eV wide, and another zero could have counted. Its energy hasn't been tested against measurement."], "structure": {"cell": {"a": 6.555, "b": 11.335, "c": 6.605, "beta": 109.3}, "sites": [["Cu", "2a", 0, 0, 0], ["Sc", "4i", 0.2477, 0, 0.7693], ["Sc", "8j", 0.2388, 0.1623, 0.2301], ["Se", "2d", 0, 0.5, 0.5], ["Se", "4h", 0, 0.1703, 0.5], ["S", "4g", 0, 0.3341, 0]], "relaxed_in": "r²SCAN", "starting_structure": "a calculated one from the Alexandria database"}, "values": {"unscreened_plasma_energy_of_free_electrons_eV": 2.53, "least_unscreened_plasma_energy_over_polarisations_eV": 2.46, "polarisation_of_plasmon_and_onset": "none, as they are those of the mean ε", "lowest_plasmon_eV": 18.31, "interband_onset_eV": null, "reflectance_percent": {"450 nm": 28, "550 nm": 33, "633 nm": 43, "650 nm": 45}, "permittivity_at_633_nm": {"ε1": -1.3, "ε2": 8.2}, "interband_ε2": {"0.5 eV": 37, "0.75 eV": 35, "1 eV": 28, "1.25 eV": 21, "1.5 eV": 14, "2 eV": 7.9, "3 eV": 5.1, "5 eV": 8.1}, "plasmonic_quality_−ε1/ε2_at_633_nm": 0.16, "colour_CIELAB": {"L*": 66, "a*": 7, "b*": 9, "C*": 12}, "sunlight_absorbed_by_an_opaque_piece_percent": 53, "daylight_through_a_10_nm_film_percent": 53, "width_of_hyperbolic_range_eV": 0.0, "absorption_of_a_small_sphere_in_water_um2_per_um3": {"400 to 700 nm": 27, "700 to 1350 nm": 9.1}, "mean_interband_ε2_from_800_to_2500_nm": 27}, "ground_state": {"method": "r²SCAN", "program": "dft", "energy_above_hull_meV_per_atom": 33, "magnetic_order": "none"}, "notes_on_the_results": {"notes": ["The free electrons' plasma energy is 2.53 eV (2.6 at 5° from a, 2.5 along b and 2.5 nearly perpendicular to the ab plane). The mean ε₁ first rises through zero at 0.43 eV, but with an ε₂ of 43 that is too damped to count as a plasmon. The lowest zero that is sharp, or has little loss, is the plasmon at 18.31 eV.", "Up to 8 eV, the mean ε₂ of the transitions between bands has a local peak of 8.3 at 5.3 eV. It is already over 1 at 0.3 eV, the lowest energy that is looked at, so no onset is given. A clear window, in which it stays under 1 just above the plasmon, is looked for only where the plasmon lies under 5 eV.", "At 633 nm, depending on the polarisation, the reflectance runs from 42 to 44%, a contrast of 3 points by the unrounded values.", "Between 0.5 and 5 eV, a small sphere of it in water absorbs with its most prominent peak at 3.03 eV, where its cross-section for each volume is 32 μm² per μm³ and ε is 1.2 + 4.9i for the polarisation that absorbs most. The sphere's plasmon needs ε₁ near −3.5 and a small ε₂.", "From 7.18 eV to 8 eV, the highest that is looked at, ε₁ is negative for one polarisation and positive for another, and that is the widest of several such stretches. But to count as hyperbolic it has to be larger in size than ε₂ in both, and no such range is 0.05 eV wide. Within that stretch it comes nearest at 7.74 eV, where ε is −0.33 + 5.7i at 30° from c and 0.33 + 5.6i at 11° from a."]}, "run_times": {"this_property": ["r²SCAN single point with independent-particle optics (12 atoms, 256 k-points, 128-point k-mesh for the optics, 172 bands, k·p interpolation between the k-points): 60 s on 16 vCPUs (AMD EPYC)."]}}